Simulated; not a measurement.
{"formula": "MgCO3", "space_group": "R-3c", "property": "an error bar on a formation energy", "method": {"name": "BEEF-vdW's ensemble, starting from the crystal as relaxed in r²SCAN", "program": "VASP 6.6.1", "settings": {"compare": "elements"}, "run_in": "BEEF-vdW", "as_run": ["Energies in BEEF-vdW, by VASP. Each spread is one standard deviation over its ensemble of functionals, with the structures and densities held.", "The crystal was relaxed again in BEEF-vdW, and its volume grew by 5.3%."], "by_quantity": ["formation energy: BEEF-vdW, with its ensemble's spread"], "in_general": "The crystal, its elements and competing phases are relaxed in BEEF-vdW, a trained functional with an ensemble of variants (Wellendorff et al., 2012). Of our 124 nonmagnetic compounds, 65% had a measured enthalpy within one spread. BEEF-vdW's formation enthalpies were 0.18 eV per atom too shallow for insulators, 0.12 for carbides, nitrides and borides, and about right for intermetallics. The spread misses errors that all variants share, as in NiO. VASP gives the energies, their parts, forces and stresses, and ASE makes the ensemble's members from the parts. Our own scripts step the structures to their minima, take differences between phases, and work out the members' spread and shares."}, "notes": ["Energies in BEEF-vdW, by VASP. Each spread is one standard deviation over its ensemble of functionals, with the structures and densities held.", "It wasn't set against any competing phase."], "structure": {"cell": {"a": 4.636, "c": 14.949}, "sites": [["Mg", "6b", 0, 0, 0], ["C", "6a", 0, 0, 0.25], ["O", "18e", 0.277, 0, 0.25]], "relaxed_in": "r²SCAN", "starting_structure": "a measured one from the Crystallography Open Database"}, "values": {"formation_energy_in_BEEF-vdW_in_eV_per_atom": -2.058, "spread_of_the_formation_energy_over_BEEF-vdW's_ensemble_in_eV_per_atom": 0.188}, "notes_on_the_results": {"notes": ["The crystal was relaxed again in BEEF-vdW, and its volume grew by 5.3%.", "Formation energy: −2.058 eV per atom, with a spread of 0.188, from hcp Mg (space group P6_3/mmc), graphite (space group P6_3/mmc) and O₂ molecules."], "on_the_method": {"uncertainty_of_the_calculation": {"formation energy": "0.19 eV per atom"}}}, "run_times": {"this_calculation": ["VASP, BEEF-vdW single point, 2 runs (10 atoms): 23 s (4×4×4 k-mesh, light settings) and 36 s (200 k-points) on 16 vCPUs (AMD EPYC).", "The learned potential PET-OMat, finite-difference Hessian to precondition DFT's relaxation (10 atoms): 11 s on 4 vCPUs (AMD EPYC).", "VASP, BEEF-vdW relaxation (10 atoms, 4×4×4 k-mesh, 4 steps): 62 s on 16 vCPUs (AMD EPYC).", "VASP, BEEF-vdW single point with its error ensemble, 4 runs: from 26 s (2 atoms, 3,179 k-points) to 4.4 min (2 atoms, 1 k-point, spin-polarised) on 16 vCPUs (AMD EPYC), summing to 5.9 min.", "Together these used 2.1 vCPU-hours."]}}